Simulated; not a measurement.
{"formula": "RbK2AlAs2", "space_group": "Ibam", "property": "effective masses", "method": {"name": "r²SCAN+rVV10 without spin–orbit coupling or phonons, as the bare bands' conductivity masses, averaged over each edge's carriers at 300 K", "program": "The DFT code and BoltzTraP2 26.3.1", "known_error": "In our tests against HSE06 with spin–orbit coupling, r²SCAN's mean masses were 8% off for the electrons of 12 semiconductors and 13% off for the holes of nine, which were mostly too light."}, "notes": ["A carrier's mass is the harmonic mean over directions.", "The distance to the next band is the least at one k-point, among the states within 0.1 eV of the edge."], "caution": "The crystal's structure or ground state is in some doubt; see the notes after the results.", "structure": {"cell": {"a": 8.254, "b": 14.013, "c": 6.637}, "sites": [["Rb", "4a", 0, 0, 0.25], ["K", "8j", 0.1899, 0.3173, 0], ["Al", "4b", 0.5, 0, 0.25], ["As", "8j", 0.1717, 0.5922, 0]], "relaxed_in": "r²SCAN+rVV10", "starting_structure": "a calculated one from the Alexandria database"}, "values": {"electron_mass_mₑ": 0.2, "electron_masses_by_direction_mₑ": {"along a": 0.17, "along c": 0.22, "along b": 0.23}, "electron_density_of_states_mass_mₑ": 0.19, "effective_density_of_conduction_states_at_300_K_per_cm3": 2.1e+18, "conduction_bottom_at": "Γ", "distance_to_the_next_conduction_band_eV": 1.13, "hole_mass_mₑ": 1.0, "hole_masses_by_direction_mₑ": {"along c": 0.67, "along a": 0.73, "along b": 9.2}, "hole_density_of_states_mass_mₑ": 1.4, "effective_density_of_valence_states_at_300_K_per_cm3": 4.3e+19, "valence_top_at": "Γ", "distance_to_the_next_valence_band_eV": 0.32}, "ground_state": {"method": "r²SCAN+rVV10", "program": "dft", "energy_above_hull_meV_per_atom": 23, "magnetic_order": "none"}, "notes_on_the_results": {"notes": ["The remaining notes are on the crystal's structure and ground state.", "At its size, the gap in r²SCAN+rVV10 is typically 20 to 40% too narrow, by our tests, and can be under half the real one."]}, "run_times": {"this_property": ["r²SCAN+rVV10 single point with band energies, 6 runs (12 atoms, 72 k-points): from 10 s (bands at 77 k-points) to 31 s (bands at 320 k-points) on 16 vCPUs (Intel Xeon), summing to 2.0 min.", "BoltzTraP2, band interpolation and Boltzmann transport (12 atoms, 5 bands, 509 irreducible k-points): 10 s on 4 vCPUs (AMD EPYC).", "Together these used 33 vCPU-minutes."]}}